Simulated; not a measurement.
{"formula": "Co3C", "space_group": "Pnma", "property": "Bader charges", "method": {"name": "r²SCAN, with Bader's analysis of the density", "program": "our DFT code", "known_error": "In our tests on over 100 crystals, our DFT code's and VASP's mean charges of an element differed by 0.01 e in the median, and by about 0.3 e at most, in perchlorates, where our DFT code's match a calculation with all the electrons."}, "notes": ["A Bader charge is not an oxidation state: in a salt it's usually smaller, and in an alloy it also counts how the atoms share the space.", "Our own script averages the atoms' charges, and gives any maximum of the density on a bond between two like atoms of a non-metal or metalloid to those atoms.", "Electrons between the atoms, as in an electride, count as an atom's unless the density has a maximum there.", "The remaining notes are on the crystal's structure and ground state.", "r²SCAN puts the magnetic metals Cr, Fe and Co too low in energy beside many of their compounds, so one that has been made can seem unstable, most of all where that element is among its competing phases.", "r²SCAN can give a metal moments that are too large, or that the real one lacks, and can choose the wrong order."], "caution": "The crystal's structure or ground state is in some doubt; see the notes after the results.", "values": {"mean_charges_e": {"Co": 0.35, "C": -1.04}, "mean_basin_volumes_Å3": {"Co": 9.4, "C": 7.8}}, "structure": {"cell": {"a": 4.898, "b": 6.645, "c": 4.432}, "sites": [["Co", "4c", 0.0361, 0.25, 0.1594], ["Co", "8d", 0.1822, 0.0695, 0.6657], ["C", "4c", 0.3795, 0.25, 0.9444]], "relaxed_in": "r²SCAN", "starting_structure": "a calculated one from the Materials Project"}, "ground_state": {"method": "r²SCAN", "program": "our DFT code", "energy_above_hull_meV_per_atom": 234, "magnetic_order": "ferromagnetic"}, "notes_on_the_results": {"notes": ["The remaining notes are on the crystal's structure and ground state.", "Learned potentials relaxed some other structures of this formula and put them higher, and DFT didn't calculate them, so one may still be lower."]}, "run_times": {"this_property": ["Our DFT code, r²SCAN single point with Bader charges (16 atoms, 640 k-points, spin-polarised): 74 s on 16 vCPUs (AMD EPYC)."]}}